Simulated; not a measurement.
{"series": "Br_S in monolayer MoS₂", "what_changes": "the biaxial strain", "about": "These values are gathered from the members' own records, and the series may have further members that aren't given here. A pair of members is compared in the methods that have both. The methods disagree on it if two put it in opposite orders, each by more than any stated margin, and it's otherwise too close to tell if one is within that margin. Signs are counted likewise. A percentage is null where the mean size is within the margin. Agreement between methods doesn't show that they're right.", "quantities": [{"quantity": "the neutral defect's formation energy, with every element from its own phase, in eV", "methods_and_checks": ["Plane-wave DFT, of single defects or pairs in free-standing monolayers, in cells of 72 to 252 sites at Γ, with no spin–orbit coupling. Each charge's lowest shape and spin was searched for, and charged cells are corrected to a lone defect. HSE06, r²SCAN+rVV10 and rev-vdW-DF2 are relaxed on their own lattices. The screened hybrid, whose exact exchange follows the sheet's screening, is a single point on HSE06's structure. X_Y is X on a site of Y, v a vacancy, ad an adatom and i an interstitial. The levels missed their lab check, by about 15% of the gap against 12 that were measured on substrates, and ordered those no better than chance. HSE06's type of doping was right in 24 of 26 cases. No formation energy was checked against a measurement."], "members": [{"member": "-2%", "HSE06": 1.87, "r²SCAN+rVV10": 1.83, "rev-vdW-DF2": 1.89}, {"member": "0%", "HSE06": 1.75, "r²SCAN+rVV10": 1.72, "rev-vdW-DF2": 1.82}, {"member": "+2%", "note": "In rev-vdW-DF2 a carrier spreads over the cell, unlike in HSE06.", "HSE06": 1.57, "r²SCAN+rVV10": 1.54, "rev-vdW-DF2": 1.64}, {"member": "+4%", "note": "The defect overlaps its images, so this value depends on the cell's size. In r²SCAN+rVV10 it moves by +0.15 eV from Γ to the zone's boundary. In r²SCAN+rVV10 and rev-vdW-DF2 a carrier spreads over the cell, unlike in HSE06.", "HSE06": 1.31, "r²SCAN+rVV10": 1.24, "rev-vdW-DF2": 1.36}], "agreement": {"margin": 0.1, "all methods": {"on_each_member's_sign": {"agree": 4, "disagree": 0}, "on_each_pair's_order": {"agree": 5, "disagree": 0, "too_close_to_tell": 1}}, "r²SCAN+rVV10 against HSE06": {"on_each_member's_sign": {"agree": 4, "disagree": 0}, "on_each_pair's_order": {"agree": 6, "disagree": 0}, "mean_difference": -0.0425, "mean_absolute_difference_as_percent_of_the_mean_size": 2.6, "mean_absolute_difference_in_changes_between_members_as_percent_of_their_mean_size": 7.0}, "rev-vdW-DF2 against HSE06": {"on_each_member's_sign": {"agree": 4, "disagree": 0}, "on_each_pair's_order": {"agree": 5, "disagree": 0, "too_close_to_tell": 1}, "mean_difference": 0.0525, "mean_absolute_difference_as_percent_of_the_mean_size": 3.2, "mean_absolute_difference_in_changes_between_members_as_percent_of_their_mean_size": 9.1}}}, {"quantity": "the (+1/0) level, in eV above the middle of each method's own gap", "methods_and_checks": ["Plane-wave DFT, of single defects or pairs in free-standing monolayers, in cells of 72 to 252 sites at Γ, with no spin–orbit coupling. Each charge's lowest shape and spin was searched for, and charged cells are corrected to a lone defect. HSE06, r²SCAN+rVV10 and rev-vdW-DF2 are relaxed on their own lattices. The screened hybrid, whose exact exchange follows the sheet's screening, is a single point on HSE06's structure. X_Y is X on a site of Y, v a vacancy, ad an adatom and i an interstitial. The levels missed their lab check, by about 15% of the gap against 12 that were measured on substrates, and ordered those no better than chance. HSE06's type of doping was right in 24 of 26 cases. No formation energy was checked against a measurement."], "members": [{"member": "-2%", "note": "HSE06's gap is 2.50 eV.", "HSE06": 0.13, "screened hybrid": 0.14, "r²SCAN+rVV10": 0.15, "rev-vdW-DF2": 0.18}, {"member": "0%", "note": "HSE06's gap is 2.22 eV.", "HSE06": 0.25, "screened hybrid": 0.26, "r²SCAN+rVV10": 0.24, "rev-vdW-DF2": 0.26}, {"member": "+2%", "note": "HSE06's gap is 1.75 eV. In rev-vdW-DF2 a carrier spreads over the cell, unlike in HSE06.", "HSE06": 0.24, "screened hybrid": 0.24, "r²SCAN+rVV10": 0.18, "rev-vdW-DF2": 0.22}, {"member": "+4%", "note": "HSE06's gap is 1.29 eV. The defect overlaps its images, so this value depends on the cell's size. In r²SCAN+rVV10 it moves by +0.15 eV from Γ to the zone's boundary. In r²SCAN+rVV10, rev-vdW-DF2 and r²SCAN+rVV10 with spin–orbit coupling a carrier spreads over the cell, unlike in HSE06.", "HSE06": 0.12, "screened hybrid": 0.14, "r²SCAN+rVV10": 0.01, "rev-vdW-DF2": 0.05}], "agreement": {"margin": 0.1, "all methods": {"on_each_member's_sign": {"agree": 3, "disagree": 0, "too_close_to_tell": 1}, "on_each_pair's_order": {"agree": 1, "disagree": 0, "too_close_to_tell": 5}}, "screened hybrid against HSE06": {"on_each_member's_sign": {"agree": 4, "disagree": 0}, "on_each_pair's_order": {"agree": 2, "disagree": 0, "too_close_to_tell": 4}, "mean_difference": 0.01, "mean_absolute_difference_as_percent_of_the_mean_size": 5.4, "mean_absolute_difference_in_changes_between_members_as_percent_of_their_mean_size": null}, "r²SCAN+rVV10 against HSE06": {"on_each_member's_sign": {"agree": 3, "disagree": 0, "too_close_to_tell": 1}, "on_each_pair's_order": {"agree": 2, "disagree": 0, "too_close_to_tell": 4}, "mean_difference": -0.04, "mean_absolute_difference_as_percent_of_the_mean_size": 27.0, "mean_absolute_difference_in_changes_between_members_as_percent_of_their_mean_size": null}, "rev-vdW-DF2 against HSE06": {"on_each_member's_sign": {"agree": 3, "disagree": 0, "too_close_to_tell": 1}, "on_each_pair's_order": {"agree": 2, "disagree": 0, "too_close_to_tell": 4}, "mean_difference": -0.0075, "mean_absolute_difference_as_percent_of_the_mean_size": 20.3, "mean_absolute_difference_in_changes_between_members_as_percent_of_their_mean_size": null}}}, {"quantity": "the (0/-1) level, in eV above the middle of each method's own gap", "methods_and_checks": ["Plane-wave DFT, of single defects or pairs in free-standing monolayers, in cells of 72 to 252 sites at Γ, with no spin–orbit coupling. Each charge's lowest shape and spin was searched for, and charged cells are corrected to a lone defect. HSE06, r²SCAN+rVV10 and rev-vdW-DF2 are relaxed on their own lattices. The screened hybrid, whose exact exchange follows the sheet's screening, is a single point on HSE06's structure. X_Y is X on a site of Y, v a vacancy, ad an adatom and i an interstitial. The levels missed their lab check, by about 15% of the gap against 12 that were measured on substrates, and ordered those no better than chance. HSE06's type of doping was right in 24 of 26 cases. No formation energy was checked against a measurement."], "members": [{"member": "-2%", "note": "HSE06's gap is 2.50 eV.", "HSE06": 1.05, "screened hybrid": 1.04, "r²SCAN+rVV10": 1.05, "rev-vdW-DF2": 1.05}, {"member": "0%", "note": "HSE06's gap is 2.22 eV.", "HSE06": 1.18, "screened hybrid": 1.17, "r²SCAN+rVV10": 1.11, "rev-vdW-DF2": 1.12}, {"member": "+2%", "note": "HSE06's gap is 1.75 eV.", "HSE06": 1.05, "screened hybrid": 1.03}, {"member": "+4%", "note": "No such level was found in or near the gap."}], "agreement": {"margin": 0.1, "all methods": {"on_each_member's_sign": {"agree": 3, "disagree": 0}, "on_each_pair's_order": {"agree": 1, "disagree": 0, "too_close_to_tell": 2}}, "screened hybrid against HSE06": {"on_each_member's_sign": {"agree": 3, "disagree": 0}, "on_each_pair's_order": {"agree": 2, "disagree": 0, "too_close_to_tell": 1}, "mean_difference": -0.0133, "mean_absolute_difference_as_percent_of_the_mean_size": 1.2, "mean_absolute_difference_in_changes_between_members_as_percent_of_their_mean_size": null}, "r²SCAN+rVV10 against HSE06": {"on_each_member's_sign": {"agree": 2, "disagree": 0}, "on_each_pair's_order": {"agree": 0, "disagree": 0, "too_close_to_tell": 1}, "mean_difference": -0.035, "mean_absolute_difference_as_percent_of_the_mean_size": 3.1, "mean_absolute_difference_in_changes_between_members_as_percent_of_their_mean_size": 53.8}, "rev-vdW-DF2 against HSE06": {"on_each_member's_sign": {"agree": 2, "disagree": 0}, "on_each_pair's_order": {"agree": 0, "disagree": 0, "too_close_to_tell": 1}, "mean_difference": -0.03, "mean_absolute_difference_as_percent_of_the_mean_size": 2.7, "mean_absolute_difference_in_changes_between_members_as_percent_of_their_mean_size": 46.2}}}]}